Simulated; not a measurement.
{"formula": "Sr2OIF", "space_group": "Cmme", "property": "orbital make-up of the electronic states", "method": {"name": "r²SCAN+rVV10, with Löwdin's projections of the states", "program": "our DFT code", "known_error": "In our tests on 61 crystals, our DFT code and VASP agreed within 0.05 eV on a centre and 1 point on a share nine times in ten, but another choice of orbitals often changes a share by 10 to 60% of itself, and typically moves a centre by 0.1 eV, or by 0.3 for an early metal's d and 0.7 for a metal's p."}, "notes": ["Our DFT code projects the states on free atoms' orbitals, made orthogonal by Löwdin's method, and our own script averages over energy, so counts and shares are approximate.", "A shell's centre is the mean energy of the middle 80% of its filled states, over all its element's atoms, and its marks are the means around their 10% and 90% points. Its count includes its share of the bonds, so a formally empty shell has one too.", "What a shell has below the lowest energy that is counted, as in the 2s bands of N, O and F, is left out, so its count can be short.", "Energies are from the valence-band top, and states are counted down to −12 eV. A shell may have gaps between its marks, so its centre is a mean and needn't be a level. Weight in a distant band can pull a mark far out, and the centre too.", "The shares of the highest filled and the lowest empty state are means over any states that are degenerate with them. Those within 0.3 eV can differ, since a flatter band nearby can outweigh that state.", "The empty d shell of Sr is projected on for the shares, and not for the counts.", "The d shell of Sr is wide enough to take in part of the neighbours' states, so its weight in the filled states can be too high.", "These states are calculated without spin–orbit coupling, which would split I 5p.", "The remaining notes are on the crystal's structure and ground state.", "The gap in r²SCAN+rVV10 is typically 20 to 30% too narrow, by our tests."], "caution": "Some of these results are doubtful; see the notes after them.", "structure": {"cell": {"a": 6.032, "b": 13.343, "c": 6.017}, "sites": [["Sr", "8m", 0, 0.0839, 0.2283], ["O", "4a", 0.25, 0, 0], ["I", "4g", 0, 0.25, 0.744], ["F", "4b", 0.25, 0, 0.5]], "relaxed_in": "r²SCAN+rVV10", "starting_structure": "a calculated one, made by putting other elements into a structure from the Materials Project or the Crystallography Open Database and relaxing it with the learned potential PET-OMat"}, "values": {"filled_shells": {"O 2p": {"electrons_per_atom": 5.4, "centre_eV": -0.63, "lower_mark_eV": -1.1, "upper_mark_eV": -0.3}, "I 5p": {"electrons_per_atom": 5.7, "centre_eV": -2.11, "lower_mark_eV": -2.9, "upper_mark_eV": -1.2}, "F 2p": {"electrons_per_atom": 5.8, "centre_eV": -4.24, "lower_mark_eV": -4.5, "upper_mark_eV": -3.9}}, "shares_within_0.3_eV_of_the_valence_band_top_percent": {"O 2p": 85, "Sr 4d": 9, "I 5p": 3, "F 2p": 1, "the rest": 2}, "shares_within_0.3_eV_of_the_conduction_band_bottom_percent": {"Sr 4d": 40, "O 2p": 2, "I 5p": 1, "the rest": 57}, "shares_of_the_highest_filled_state_percent": {"O 2p": 88, "Sr 4d": 6, "I 5p": 4, "F 2p": 1, "the rest": 2}, "shares_of_the_lowest_empty_state_percent": {"Sr 4d": 22, "the rest": 78}}, "ground_state": {"method": "r²SCAN+rVV10", "program": "our DFT code", "energy_above_hull_meV_per_atom": 13, "magnetic_order": "none"}, "notes_on_the_results": {"notes": ["The rest of the states lies in shells that aren't named, such as most elements' outer s, or in no orbital, as between the atoms. At the conduction-band bottom it is so large that the named shells are a poor description. Most metals' empty p shells aren't projected on, so their neighbours' counts and shares take in part of that weight."]}, "run_times": {"this_property": ["Our DFT code, r²SCAN+rVV10 single point with density of states, 2 runs (10 atoms, 100 k-points, 900-point k-mesh for the density of states): 16 to 20 s each on 16 vCPUs (AMD EPYC).", "Of these, the runs added for the analysis of the shells (methods run: r²SCAN+rVV10) used 5.3 vCPU-minutes.", "Of these, the runs added for the analysis of the band edges (methods run: r²SCAN+rVV10) used 4.3 vCPU-minutes.", "A calculation may also rest on runs that weren't added for it."]}}